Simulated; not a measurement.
{"formula": "Sr12MgZn6", "space_group": "Im-3", "property": "magnetic ground state among collinear orders", "method": {"name": "r²SCAN", "program": "dft", "known_error": "On metals with no moment on V to Ni or in an f shell in our tests, it told rightly whether a magnet has a net moment or is an antiferromagnet in 4 of 7, gave moments to 7 of 18 that have no magnetic order, and made weak magnets' moments several times too large. Its competing phases and elements may have used any of our builds. Put on one zero, their energies agreed within 0.13 meV per atom in nine of ten, but about one magnetic run in fifty ended in another state."}, "notes": ["The moments are spins alone, and a site's is that within a sphere whose radius is about 0.4 of its atom's shortest bond.", "r²SCAN can give a metal moments that are too large, or that the real one lacks, and can choose the wrong order."], "caution": "Some of these results are doubtful; see the notes after them.", "values": {"magnetic_order": "ferromagnetic", "kind_of_order_is_decided_in_this_method": true, "net_moment_μB_per_formula_unit": 1.04, "magnetisation_T": 0.016, "site_moments_μB": {"Mg": 0.33}, "spin_polarisation_at_fermi_level_percent": -24, "list_of_orders": [{"order": "parallel spins", "energy_meV_per_magnetic_atom": 0}, {"order": "spins opposed in 1/4 of the Mg–Mg pairs at 9.85 Å", "energy_meV_per_magnetic_atom": 114}, {"order": "spins opposed in half of the Mg–Mg pairs at 9.85 Å", "energy_meV_per_magnetic_atom": 179}, {"order": "spins opposed in all of the Mg–Mg pairs at 9.85 Å", "energy_meV_per_magnetic_atom": 254}]}, "structure": {"cell": {"a": 11.371}, "sites": [["Sr", "24g", 0, 0.1864, 0.3009], ["Mg", "2a", 0, 0, 0], ["Zn", "12e", 0.1106, 0, 0.5]], "relaxed_in": "r²SCAN", "starting_structure": "a calculated one from the Alexandria database"}, "ground_state": {"method": "r²SCAN", "program": "dft", "energy_above_hull_meV_per_atom": 21}, "notes_on_the_results": {"notes": ["By their coarse meshes of k-points, the list's energies can be several meV off.", "The polarisation is averaged over about 0.1 eV, and is negative since it favours the minority spin.", "This is the lowest state found from five collinear starts. The list's distances and energies, per Mg, are from rougher runs with fewer k-points, on the structure relaxed from parallel spins. With the two compared states relaxed and with the full k-points, the best other state of short period (spins opposed in half of the pairs at 9.85 Å) lies 153 meV per Mg higher. An order that turns over less often, as with two layers up and two down, or unevenly, as with one spin in four, lies closer to parallel spins, at +114 meV per Mg in the rougher runs, but isn't counted as the best other state. The list leaves out the state without moments, which lies at +311."]}}